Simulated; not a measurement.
{"formula": "RbBiCl4", "space_group": "C2/c", "property": "orbital make-up of the electronic states", "method": {"name": "r²SCAN+rVV10, with Löwdin's projections of the states", "program": "our DFT code", "known_error": "In our tests on 61 crystals, our DFT code and VASP agreed within 0.05 eV on a centre and 1 point on a share nine times in ten, but another choice of orbitals often changes a share by 10 to 60% of itself, and typically moves a centre by 0.1 eV, or by 0.3 for an early metal's d and 0.7 for a metal's p."}, "notes": ["Our DFT code projects the states on free atoms' orbitals, made orthogonal by Löwdin's method, and our own script averages over energy, so counts and shares are approximate.", "A shell's centre is the mean energy of the middle 80% of its filled states, over all its element's atoms, and its marks are the means around their 10% and 90% points. Its count includes its share of the bonds, so a formally empty shell has one too.", "Energies are from the valence-band top, and states are counted down to −17 eV. A shell may have gaps between its marks, so its centre is a mean and needn't be a level. Weight in a distant band can pull a mark far out, and the centre too.", "The shares of the highest filled and the lowest empty state are means over any states that are degenerate with them. Those within 0.3 eV can differ, since a flatter band nearby can outweigh that state.", "The rest of the states lies in shells that aren't named, such as most elements' outer s, or in no orbital, as between the atoms. Most metals' empty p shells aren't projected on, so their neighbours' counts and shares take in part of that weight.", "These states are calculated without spin–orbit coupling, which would split Bi 6p and Rb 4p.", "The remaining notes are on the crystal's structure and ground state.", "Without spin–orbit coupling, the gap in r²SCAN+rVV10 of a compound of Pb, Bi or Po can be far wider than the real one, as it is in PbTe and Bi₂Te₃.", "With spin–orbit coupling a gap in r²SCAN+rVV10 is usually too narrow, so it needn't be nearer the real one than the gap without."], "caution": "The crystal's structure or ground state is in some doubt; see the notes after the results.", "values": {"filled_shells": {"Rb 4p": {"electrons_per_atom": 6.0, "centre_eV": -8.93, "lower_mark_eV": -9.0, "upper_mark_eV": -8.8}, "Bi 6s": {"electrons_per_atom": 2.0, "centre_eV": -8.8, "lower_mark_eV": -12.9, "upper_mark_eV": -1.3}, "Bi 6p": {"electrons_per_atom": 1.8, "centre_eV": null, "lower_mark_eV": null, "upper_mark_eV": -2.6}, "Cl 3p": {"electrons_per_atom": 5.5, "centre_eV": -1.6, "lower_mark_eV": -3.2, "upper_mark_eV": -0.6}}, "shares_within_0.3_eV_of_the_valence_band_top_percent": {"Cl 3p": 84, "Bi 6s": 14, "Bi 6p": 1, "the rest": 1}, "shares_within_0.3_eV_of_the_conduction_band_bottom_percent": {"Bi 6p": 67, "Cl 3p": 25, "the rest": 9}, "shares_of_the_highest_filled_state_percent": {"Cl 3p": 84, "Bi 6s": 14, "the rest": 1}, "shares_of_the_lowest_empty_state_percent": {"Bi 6p": 65, "Cl 3p": 25, "the rest": 9}}, "structure": {"cell": {"a": 7.214, "b": 18.798, "c": 6.163, "beta": 101.88}, "sites": [["Rb", "4e", 0, 0.1829, 0.25], ["Bi", "4e", 0, 0.4278, 0.25], ["Cl", "8f", 0.2185, 0.4525, 0.6582], ["Cl", "8f", 0.2389, 0.3294, 0.1853]], "relaxed_in": "r²SCAN+rVV10", "starting_structure": "a calculated one from the Open Quantum Materials Database"}, "ground_state": {"method": "r²SCAN+rVV10", "program": "our DFT code", "energy_above_hull_meV_per_atom": 51, "magnetic_order": "none"}, "notes_on_the_results": {"notes": ["Part of Bi 6p lies far down, among the s bands, which pull its lower mark down to −14.1 eV, and can pull its centre too, which comes out at −4.52 eV, so neither is given as a value.", "The highest energy at which Rb 4p holds most of the states is −8.69 eV, and the next band begins 4.85 eV above that.", "The remaining notes are on the crystal's structure and ground state.", "The crystal's relaxation moved far from the starting structure."]}, "run_times": {"this_property": ["Our DFT code, r²SCAN+rVV10 single point with density of states (12 atoms, 4×4×4 k-mesh, 9×9×9 k-mesh for the density of states): 41 s on 16 vCPUs (Intel Xeon)."]}}